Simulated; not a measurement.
{"formula": "CuHg2GaTe4", "space_group": "I-42m", "property": "a calculation that gave no result", "of": {"calculation": "an absorption spectrum with spin–orbit coupling", "settings": {"gap": "HSE06", "wavelength": 589, "thickness": 500}}, "method": {"name": "an absorption spectrum with spin–orbit coupling, for the crystal as relaxed in r²SCAN+rVV10", "program": "dft"}, "notes": ["The remaining notes are on the crystal's structure and ground state.", "The ground state's two gaps alone don't show whether spin–orbit coupling has inverted the bands.", "r²SCAN+rVV10 puts Cu's and Ag's filled d levels too high, so such a compound's gap is typically 0.6 to 1.1 eV too narrow, and can close."], "caution": "The crystal's structure or ground state is in some doubt; see the notes after the results.", "structure": {"cell": {"a": 6.215, "c": 12.687}, "sites": [["Cu", "2a", 0, 0, 0], ["Hg", "4d", 0, 0.5, 0.25], ["Ga", "2b", 0, 0, 0.5], ["Te", "8i", 0.245, 0.245, 0.1118]], "relaxed_in": "r²SCAN+rVV10", "starting_structure": "a calculated one, made by putting other elements into a structure from the Materials Project or the Crystallography Open Database and relaxing it with the learned potential PET-OMat"}, "ground_state": {"method": "r²SCAN+rVV10", "program": "dft", "energy_above_hull_meV_per_atom": 13, "magnetic_order": "none"}, "notes_on_the_results": {"notes": ["With spin–orbit coupling r²SCAN's bands have no gap, against 0.10 eV without it, and a metal's spectrum with the coupling hasn't been set up here.", "The remaining notes are on the crystal's structure and ground state.", "Another structure of this formula, one from Alexandria in space group I-4, lies 13 meV per atom below the crystal."]}, "run_times": {"this_calculation": ["r²SCAN single point, 2 runs (8 atoms): 6 s (36 k-points) and 27 s (392 k-points) on 4 vCPUs (AMD EPYC).", "r²SCAN single point with band energies, 3 runs (8 atoms, 5×5×5 k-mesh): from 16 s (bands at 3 k-points) to 35 s (bands at 61 k-points) on 4 vCPUs (AMD EPYC), summing to 68 s.", "r²SCAN+SOC single point with band energies (8 atoms, 75 k-points, with a search for the band edges over many further k-points): 2.8 min on 16 vCPUs (AMD EPYC).", "Together these used 51 vCPU-minutes."]}}